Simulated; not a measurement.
{"formula": "LiCeAgSe3", "space_group": "P2_1/m", "property": "refractive index and optical absorption", "method": {"name": "r²SCAN by independent particles, moved to HSE06's gap, without excitons, local fields, phonons or spin–orbit coupling", "program": "dft", "known_error": "In our tests on 54 crystals with direct gaps over 1.2 eV, it missed the refractive index measured below the gap by 3% on average, while Abbe numbers were about a quarter too high, and absorption near the edge was often only half the measured."}, "notes": ["The onsets share the error of HSE06's gap. In our three tests on gaps that end in an empty f level, HSE06 without spin–orbit coupling lay 0 to 1.1 eV above the measured optical gap.", "The remaining notes are on the crystal's structure and ground state.", "r²SCAN leaves the 4f electron of trivalent Ce at the Fermi level, which can make an insulator a metal. A partly filled 4f shell has several states in r²SCAN, and a calculation can end in one that is up to 0.1 eV per atom above the lowest.", "r²SCAN puts Cu's and Ag's filled d levels too high, so such a compound's gap is typically 0.6 to 1.1 eV too narrow, and can close."], "caution": "Some of these results are doubtful; see the notes after them.", "structure": {"cell": {"a": 7.497, "b": 3.981, "c": 9.338, "beta": 108.86}, "sites": [["Li", "2e", 0.1782, 0.25, 0.1275], ["Ag", "2e", 0.6213, 0.25, 0.5977], ["Ce", "2e", 0.7358, 0.25, 0.2501], ["Se", "2e", 0.0526, 0.25, 0.8393], ["Se", "2e", 0.2025, 0.25, 0.4992], ["Se", "2e", 0.5654, 0.25, 0.8646]], "relaxed_in": "r²SCAN", "starting_structure": "a calculated one from the Alexandria database"}, "values": {"refractive_index_at_long_wavelengths": 3.68, "electronic_permittivity": 13.5, "refractive_index_at_589_nm": 2.83, "refractive_index_at_589_nm_by_polarisation": {"at 54° from c": 2.43, "at 35° from a": 2.83, "along b": 3.28}, "birefringence_at_long_wavelengths": 0.215, "birefringence_at_589_nm": 0.859, "abbe_number": null, "onset_of_direct_absorption_at_1_per_μm_eV": 0.84, "onset_above_band_gap_eV": 0.03, "onset_of_direct_absorption_at_10_per_μm_eV": 1.26, "direct_absorption_at_589_nm_per_μm": 43, "efficiency_of_an_ideal_solar_cell_0.5_μm_thick_by_direct_absorption_percent": 25.4}, "ground_state": {"method": "r²SCAN", "program": "dft", "energy_above_hull_meV_per_atom": 57, "magnetic_order": "none"}, "notes_on_the_results": {"notes": ["Every transition is moved up by 0.57 eV, which makes the least direct gap 0.81 eV, as in HSE06. That is also its band gap.", "The transition across r²SCAN's least direct gap, at Γ, is weak: its Kane energy 2|p|²/m is 0.12 eV, as a mean over polarisations. The first transition at that point whose mean Kane energy is 1 eV or more lies 1.11 eV higher.", "Some polarisation reaches 1 per μm at 0.81 eV, and at 1.16 eV all of them do, a spread of 0.35 eV. The first polarisation lies at 52° from c and the last at 23° from a, 80° apart.", "Up to 8 eV, the mean ε₂, smoothed by 0.1 eV, has peaks of 16 at 1.6 eV and 7.5 at 6.3 eV.", "Light of 589 nm lies above the direct gap, so the index there is the real part of a complex one, which we haven't tested and which can change fast with the wavelength. The mean index doesn't rise from 656 nm to 486, where it is 3.33 and 2.23, so it has no Abbe number.", "Sunlight (AM1.5G) offers 53.7 mA/cm² above the band gap of 0.81 eV, of which a film 500 nm thick on a mirror, with no reflection at its front, absorbs 52.4. With only the radiative loss of a perfect absorber with that gap, a film's efficiency would be 25.4%. That is as uncertain as the absorption near the edge.", "The shift exceeds the gap that it corrects, so the strength of the absorption near the edge is uncertain. r²SCAN misplaces the f levels of Ce, so the transitions from or to them are unreliable.", "Spin–orbit coupling, which is left out, narrows the least direct gap by 0.17 eV, and may move the onsets by as much.", "The remaining notes are on the crystal's structure and ground state.", "Its Ce comes out tetravalent, with no moment, which is doubtful in a compound without N, O, F or Cl: in our tests Ce was trivalent in all 30 such compounds that had a gap and a measured structure, though most of their formulas ask for that. So the real crystal, if it exists, may have moments on Ce, and then a narrower gap or none, whatever the method's usual error."]}, "run_times": {"this_property": ["HSE06 single point with band energies, 2 runs (12 atoms, 70 k-points, bands at 7 k-points): 7.1 to 7.7 min each on 16 vCPUs (Intel Xeon).", "HSE06 single point (12 atoms, 70 k-points): 3.5 min on 16 vCPUs (Intel Xeon).", "r²SCAN single point with independent-particle optics (12 atoms, 120 k-points, 60-point k-mesh for the optics, 156 bands, k·p interpolation between the k-points): 3.2 min on 4 vCPUs (Intel Xeon).", "r²SCAN single point with independent-particle optics (12 atoms, 120 k-points, 1 k-point for the optics, 40 empty bands): 1.9 min on 4 vCPUs (Intel Xeon).", "Together these used 5.2 vCPU-hours."]}}